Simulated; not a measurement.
{"formula": "SiS2", "space_group": "P-3m1", "property": "one free layer's structure and bands, and the energy to peel it off the crystal", "method": {"name": "r²SCAN+rVV10, with HSE06 for the gap that is marked so", "program": "dft", "known_error": "In our tests its exfoliation energies lay within the wide scatter of measurements for three crystals and 35% under the one measurement for a fourth, the gaps of 11 monolayers were on average a fifth narrower than tunnelling spectra give on a substrate (which itself narrows them), and the ionisation energies of three dichalcogenides were within 0.15 eV of the usual values on a substrate, so that with the narrow gaps their affinities came out 0.4 to 0.6 eV too large, while wide-gap BN's ionisation energy was 1.5 eV too small. Those tests were all without HSE06."}, "notes": ["The layer's values leave out spin–orbit coupling.", "The shortest contact between the crystal's layers is S–S.", "The layer was relaxed with about 14 Å of vacuum between its images, keeping its symmetry, and wasn't tested for distortions or unstable vibrations. Its cell is converged to about 0.3% by its stress, with any steps made between relaxations in fixed cells.", "The space group and the ground state are the bulk crystal's, as are the sizes of the errors in the later notes, though their warnings about the method hold for the layer too.", "The remaining notes are on the crystal's structure and ground state.", "The gap in r²SCAN+rVV10 is typically 20 to 30% too narrow, by our tests."], "caution": "Some of these results are doubtful; see the notes after them.", "values": {"exfoliation_energy_meV_per_Å2": 17.1, "exfoliation_energy_meV_per_atom": 53, "layer_band_gap_eV": 1.77, "layer_gap_is_direct": false, "layer_least_direct_gap_eV": 2.4, "layer_valence_top_at": "a point 0.3 of the way from Γ to M", "layer_conduction_bottom_at": "M", "layer_band_gap_hse06_eV": 2.28, "layer_ionisation_energy_eV": 6.77, "layer_electron_affinity_eV": 5.0, "layer_magnetic_order": "none", "layer_thickness_between_outermost_nuclei_Å": 2.62, "layer_strain_when_freed_percent": 0.0, "layer_spacing_in_the_crystal_Å": 5.89, "shortest_contact_between_layers_Å": 3.78}, "structure": {"free_layer": {"layer_group_in_its_standard_setting": "p-3m1", "cell": {"a": 3.281, "b": 3.281, "gamma": 120.0}, "columns": ["element", "x", "y", "height_Å"], "atoms": [["Si", 0.0, 0.0, 0.0], ["S", 0.3333, 0.6667, -1.312], ["S", 0.6667, 0.3333, 1.312]], "relaxed_in": "r²SCAN+rVV10"}, "bulk_crystal": {"cell": {"a": 3.281, "c": 5.893}, "sites": [["Si", "1a", 0, 0, 0], ["S", "2d", "1/3", "2/3", 0.2229]], "relaxed_in": "r²SCAN+rVV10", "starting_structure": "a calculated one from the Open Quantum Materials Database"}}, "ground_state": {"method": "r²SCAN+rVV10", "program": "dft", "energy_above_hull_meV_per_atom": 98, "magnetic_order": "none"}, "notes_on_the_results": {"notes": ["Where the edges lie is less sure than the gap, since other valleys may come close.", "In HSE06, by the DFT code, at the same positions and without spin–orbit coupling, the layer's gap is 2.28 eV, indirect by 0.66 eV. The crystal's gap in HSE06 is 2.22 eV.", "The remaining notes are on the crystal's structure and ground state.", "The crystal lies 98 meV per atom above another structure of this formula, one from the Materials Project in space group P2_1/c."]}, "run_times": {"this_property": ["r²SCAN+rVV10 single point, 6 runs (3 atoms): from 2 s to 5 s (both of those: 245 k-points) on 4 vCPUs (AMD EPYC), summing to 22 s.", "r²SCAN+rVV10 relaxation in a fixed cell, 2 runs (3 atoms, 49 k-points, cell with vacuum, 3 steps): 9 to 10 s each on 4 vCPUs (AMD EPYC).", "r²SCAN+rVV10 single point with band energies, 2 runs (3 atoms, 49 k-points, cell with vacuum): 5 s (bands at 39 k-points) and 7 s (bands at 73 k-points) on 4 vCPUs (AMD EPYC).", "HSE06 single point with band energies, 2 runs (3 atoms): 10 s (196 k-points, bands at 4 k-points) and 14 s (98 k-points, bands at 2 k-points, cell with vacuum) on 16 vCPUs (AMD EPYC).", "Together these used 9.9 vCPU-minutes."]}}